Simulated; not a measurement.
{"material": "amorphous Sb₁₉Ge₁₈Te₆₃", "nominal_atomic_percent": {"Ge": 18.0, "Sb": 19.0, "Te": 63.0}, "how_its_cells_were_made": "A learned potential (a NEP) cooled 6 melts of about 100 atoms (starting temperature 1200 K) at 0.7 to 2.1 K/ps, under 0.3 GPa, and another, PET-MAD, annealed them. VASP, in r²SCAN+rVV10 without spin, then relaxed each glass's atoms and volume at 0 K. The melts were cooled under a load, which was chosen to bring six trial glasses near their measured densities. So fast a quench leaves more disorder than a real glass has, and the composition may really crystallise or unmix.", "remarks": ["Some of these results are doubtful; see the notes after them."], "cell": "Number 2 of 5. One cell's values scatter about the glass's.", "atoms_in_the_cell": {"Ge": 18, "Sb": 18, "Te": 62}, "structure": {"method": "A learned potential's quench, last relaxed in r²SCAN+rVV10 by our DFT code.", "cubic_cell_side_angstrom": 14.933, "positions_angstrom": {"Ge": [[0.96, 8.64, 9.05], [13.81, 9.49, 1.22], [8.9, 5.72, 3.29], [8.3, 5.6, 0.61], [6.3, 1.77, 9.75], [4.05, 3.9, 7.82], [3.74, 0.06, 7.9], [14.12, 2.97, 12.0], [4.28, 7.71, 7.0], [13.15, 14.61, 11.16], [5.05, 4.92, 4.37], [12.19, 8.01, 2.63], [6.57, 11.41, 4.85], [0.28, 12.4, 3.28], [3.2, 14.37, 2.88], [5.3, 1.99, 1.62], [12.37, 5.61, 5.14], [11.25, 8.03, 8.93]], "Sb": [[9.17, 3.14, 6.19], [0.78, 12.94, 8.22], [6.18, 7.5, 13.04], [12.37, 13.07, 0.92], [7.46, 14.07, 0.49], [3.36, 11.84, 1.63], [1.13, 10.19, 13.24], [4.44, 10.51, 10.21], [1.73, 6.67, 0.98], [10.16, 6.93, 12.07], [9.06, 9.59, 0.59], [2.8, 2.16, 11.26], [7.71, 9.24, 8.25], [11.06, 1.76, 0.4], [0.13, 2.9, 0.43], [1.39, 5.59, 5.45], [10.27, 0.51, 8.45], [11.96, 12.48, 6.98]], "Te": [[4.87, 14.6, 10.39], [7.08, 1.8, 14.6], [11.99, 9.07, 11.16], [8.21, 14.58, 6.52], [5.78, 1.79, 7.17], [5.07, 3.92, 10.62], [3.02, 3.23, 5.17], [13.0, 6.12, 8.49], [14.49, 7.54, 14.31], [14.58, 12.12, 10.73], [9.89, 5.94, 5.95], [2.94, 0.98, 0.75], [13.36, 1.21, 1.96], [9.94, 14.42, 1.99], [2.14, 12.79, 12.16], [9.02, 6.61, 9.34], [0.23, 4.81, 2.52], [5.48, 0.26, 3.85], [11.03, 4.32, 9.42], [2.8, 10.32, 7.84], [13.48, 3.39, 5.98], [2.34, 8.35, 11.42], [8.78, 1.75, 10.56], [10.96, 12.99, 9.71], [13.75, 14.76, 7.13], [8.37, 9.13, 12.25], [3.45, 7.18, 4.24], [1.18, 14.52, 4.6], [1.2, 4.63, 11.54], [6.68, 7.74, 0.97], [11.27, 14.77, 13.22], [7.65, 5.09, 12.92], [1.86, 10.4, 3.69], [14.25, 10.84, 7.04], [0.63, 12.83, 0.69], [6.65, 8.88, 5.57], [11.57, 5.31, 2.61], [5.43, 7.87, 9.66], [3.46, 9.58, 14.68], [2.15, 6.18, 8.18], [8.42, 12.95, 13.03], [11.39, 2.12, 4.73], [8.04, 3.11, 3.6], [6.76, 11.78, 8.91], [10.51, 7.22, 0.02], [12.76, 4.11, 13.89], [4.43, 13.48, 14.05], [4.76, 12.96, 5.85], [2.91, 4.77, 14.11], [6.17, 11.15, 2.29], [1.8, 1.93, 8.63], [13.02, 2.21, 9.75], [10.52, 9.64, 7.03], [6.15, 5.6, 6.93], [9.85, 9.11, 3.32], [9.04, 12.34, 5.04], [0.3, 0.76, 12.8], [13.59, 7.88, 4.95], [4.92, 4.6, 1.49], [12.7, 11.85, 3.57], [6.09, 11.32, 13.3], [11.9, 10.59, 14.51]]}}, "density": {"method": "The volume that VASP's r²SCAN+rVV10 gave after the learned potential's quench.", "known_error": "It was about 4% under the measured density in 32 chalcogenide glasses and films.", "g_per_cm3": 5.69}, "thermal_conductivity": {"method": "Calculated by the harmonic theory of Allen and Feldman, in r²SCAN+rVV10 without spin, by our plane-wave PAW DFT code. That relaxed the cell's atoms again at its volume, to 0.003 eV/Å, and found its force constants by perturbation theory, at 300 eV and Γ. They were interpolated to 4×4×4 wavevectors. The long-ranged forces of the Born charges are left out in this cell, where the filled and empty levels at that k-point, which may be a defect's, lie within 0.5 eV, and the levels there are smeared by 0.05 eV. A mode's diffusivity sums its couplings to the others by the heat flux, and we gave that sum's delta function a Gaussian's standard deviation of 0.29 meV, which is four spacings of the lower half of the modes. The modes have Bose–Einstein statistics, and the structure is frozen at every temperature. Anharmonicity, the long free paths of sound waves, any electrons' heat and a film's interfaces are left out.", "known_error": "It usually reads low, and it failed its check on changes. For about 35 chalcogenide glasses and films at room temperature, it gave a median of about 0.75 of the measured value, and 0.6 to 1.15 for eight in ten. Most bulk selenides read about 0.7, as did Ge₂Sb₂Te₅, the best-measured film, while one laboratory's films and two Te-rich glasses mostly read high. It followed the changes among bulk Ge–Ga–Se glasses, but among like tellurides it did worse than assuming none. Other temperatures are unchecked, and many such glasses soften or crystallise below 600 K.", "at_300_k_w_per_m_k": 0.141, "along_x_y_and_z_at_300_k_w_per_m_k": [0.146, 0.139, 0.139], "by_temperature_w_per_m_k": {"100 K": 0.132, "150 K": 0.138, "200 K": 0.14, "250 K": 0.141, "300 K": 0.141, "400 K": 0.142, "500 K": 0.142, "600 K": 0.142}}, "notes_on_the_results": {"remarks": ["4 of the 6 melts showed Bragg peaks at first, and ended amorphous only when cooled again, faster.", "1 of the 6 melts ended with crystallites or stacked layers, and is left out."]}, "run_times": ["r²SCAN+rVV10 relaxation, perturbation theory and Allen–Feldman sums in our DFT code (98 atoms): 3,076 s on 16 vCPUs (AMD EPYC)."]}